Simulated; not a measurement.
{"formula": "Ca2Zn5Ge3", "space_group": "P-4m2", "property": "plasma frequency and Fermi velocity", "method": {"name": "r²SCAN", "program": "The DFT code and BoltzTraP2 26.3.1", "known_error": "In our tests on 28 metals, its plasma frequencies missed the measured ones by 13% in the median and were mostly too high, most of all in the magnets Fe and FeSn, at 1.7 and 2.6 times the measured."}, "notes": ["BoltzTraP2 interpolated the bands from 1768 irreducible k-points. The sums over the Fermi surface are at 300 K, without spin–orbit coupling. The plasma frequency is Drude's, unscreened. All electrons are taken to have one mean free path λ, which isn't calculated. Correlations that make electrons heavier are left out."], "structure": {"cell": {"a": 4.238, "c": 10.743}, "sites": [["Ca", "2g", 0, 0.5, 0.2425], ["Zn", "1a", 0, 0, 0], ["Zn", "1b", 0.5, 0.5, 0], ["Zn", "1c", 0.5, 0.5, 0.5], ["Zn", "2g", 0, 0.5, 0.8704], ["Ge", "1d", 0, 0, 0.5], ["Ge", "2g", 0, 0.5, 0.6404]], "relaxed_in": "r²SCAN", "starting_structure": "a calculated one from the Alexandria database"}, "values": {"plasma_frequency_eV": 4.43, "rms_fermi_velocity_1e5_m_per_s": 6.93, "resistivity_times_mean_free_path_1e-16_ohm_m2": 18.9, "lowest_plasma_frequency_eV": 2.58, "highest_plasma_frequency_eV": 5.1, "resistivity_times_mean_free_path_along_best_axis_1e-16_ohm_m2": 14.8, "resistivity_times_mean_free_path_along_worst_axis_1e-16_ohm_m2": 42.5}, "ground_state": {"method": "r²SCAN", "program": "dft", "energy_above_hull_meV_per_atom": 135, "magnetic_order": "none"}, "notes_on_the_results": {"notes": ["The plasma frequency is 5.10 eV in the ab plane and 2.58 along c, with a root mean square of 4.43. On their own k-mesh, these sums have 0.30 states per eV and atom at the Fermi level.", "The resistivity times λ is 14.8 × 10⁻¹⁶ Ω m² in the ab plane and 42.5 along c, with a harmonic mean of 18.9.", "The remaining notes are on the crystal's structure and ground state.", "Another structure of this formula, one from Alexandria in space group Ibam, lies 125 meV per atom below the crystal."]}, "run_times": {"this_property": ["r²SCAN single point with band energies (10 atoms, 256 k-points, bands at 50 k-points): 41 s on 4 vCPUs (Intel Xeon).", "r²SCAN single point with band energies, 9 runs (10 atoms, 256 k-points): from 10 s (bands at 115 k-points) to 78 s (bands at 884 k-points) on 16 vCPUs, summing to 6.1 min.", "BoltzTraP2, band interpolation and Boltzmann transport, 5 runs (10 atoms, 6 bands): from 6 s (50 irreducible k-points) to 29 s (1,768 irreducible k-points) on 4 vCPUs (AMD EPYC), summing to 62 s.", "Together these used 1.7 vCPU-hours."]}}